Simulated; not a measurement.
{"formula": "TaNbB3", "space_group": "Cmcm", "property": "plasma frequency and Fermi velocity", "method": {"name": "r²SCAN", "program": "The DFT code and BoltzTraP2 26.3.1", "known_error": "In our tests on 28 metals, its plasma frequencies missed the measured ones by 13% in the median and were mostly too high, most of all in the magnets Fe and FeSn, at 1.7 and 2.6 times the measured."}, "notes": ["BoltzTraP2 interpolated the bands from 880 irreducible k-points. The sums over the Fermi surface are at 300 K, without spin–orbit coupling. The plasma frequency is Drude's, unscreened. All electrons are taken to have one mean free path λ, which isn't calculated. Correlations that make electrons heavier are left out."], "structure": {"cell": {"a": 3.303, "b": 19.421, "c": 3.122}, "sites": [["Ta", "4c", 0, 0.2028, 0.25], ["Nb", "4c", 0, 0.9309, 0.25], ["B", "4c", 0, 0.3335, 0.25], ["B", "4c", 0, 0.5231, 0.25], ["B", "4c", 0, 0.6159, 0.25]], "relaxed_in": "r²SCAN", "starting_structure": "a calculated one, made by putting other elements into a structure from the Materials Project or the Crystallography Open Database and relaxing it with the learned potential PET-OMat"}, "values": {"plasma_frequency_eV": 5.68, "rms_fermi_velocity_1e5_m_per_s": 6.79, "resistivity_times_mean_free_path_1e-16_ohm_m2": 10.9, "lowest_plasma_frequency_eV": 4.87, "highest_plasma_frequency_eV": 6.39, "resistivity_times_mean_free_path_along_best_axis_1e-16_ohm_m2": 8.87, "resistivity_times_mean_free_path_along_worst_axis_1e-16_ohm_m2": 14.2}, "ground_state": {"method": "r²SCAN", "program": "dft", "energy_above_hull_meV_per_atom": 0, "magnetic_order": "none"}, "notes_on_the_results": {"notes": ["The plasma frequency is 6.39 eV along c, 5.69 along a and 4.87 along b, with a root mean square of 5.68. On their own k-mesh, these sums have 0.27 states per eV and atom at the Fermi level.", "The resistivity times λ is 8.87 × 10⁻¹⁶ Ω m² along c, 10.9 along a and 14.2 along b, with a harmonic mean of 10.9."]}, "run_times": {"this_property": ["r²SCAN single point with band energies (10 atoms, 440 k-points, bands at 144 k-points): 20 s on 4 vCPUs (AMD EPYC).", "r²SCAN single point with band energies, 4 runs (10 atoms, 440 k-points): from 9 s (bands at 371 k-points) to 14 s (bands at 880 k-points) on 16 vCPUs (AMD EPYC), summing to 42 s.", "BoltzTraP2, band interpolation and Boltzmann transport, 3 runs (10 atoms): from 10 s (6 bands, 371 irreducible k-points) to 12 s (6 bands, 880 irreducible k-points) on 4 vCPUs (Intel Xeon), summing to 33 s.", "Together these used 15 vCPU-minutes."]}}